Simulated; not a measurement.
{"formula": "VO(PO4)", "space_group": "Pnma", "property": "electric field gradients and quadrupole couplings", "method": {"name": "r²SCAN", "program": "dft", "known_error": "In our tests on 74 crystals, 83 quadrupole couplings of various elements lay typically 10% from the measured ones, and within 25% four times in five, though small ones can be far off."}, "notes": ["The gradients are for atoms at rest. Vzz is the tensor's principal value of largest size. A coupling is the size of eQVzz/h, for the isotope's tabulated quadrupole moment Q (Stone, IAEA, INDC(NDS)-0833, 2021). A site's number counts its element's sites in the structure's order.", "The remaining notes are on the crystal's structure and ground state.", "In our tests on thirteen oxides of pentavalent V, the gap in r²SCAN was from 13% narrower than the measured one to 30% wider, and more often wider."], "structure": {"cell": {"a": 7.654, "b": 6.151, "c": 7.08}, "sites": [["V", "4c", 0.1735, 0.25, 0.232], ["P", "4c", 0.3803, 0.25, 0.618], ["O", "4c", 0.0485, 0.25, 0.9978], ["O", "4c", 0.2177, 0.25, 0.4875], ["O", "4c", 0.3658, 0.25, 0.1545], ["O", "8d", 0.1258, 0.5503, 0.246]], "relaxed_in": "r²SCAN", "starting_structure": "a measured one from the Crystallography Open Database"}, "values": {"sites": {"V": {"Vzz_1e21_V_per_m2": 1.54, "asymmetry": 0.6, "Vzz_axis": "at 37° to its shortest bond (to O)", "isotope": "51V", "quadrupole_coupling_size_MHz": 1.94, "highest_NQR_line_MHz": 0.4}, "P": {"Vzz_1e21_V_per_m2": 1.44, "asymmetry": 0.63}, "O1": {"Vzz_1e21_V_per_m2": 10.1, "asymmetry": 0.1, "isotope": "17O", "quadrupole_coupling_size_MHz": 6.27, "highest_NQR_line_MHz": 1.88}, "O2": {"Vzz_1e21_V_per_m2": 9.37, "asymmetry": 0.05, "isotope": "17O", "quadrupole_coupling_size_MHz": 5.8, "highest_NQR_line_MHz": 1.74}, "O3": {"Vzz_1e21_V_per_m2": -1.23, "asymmetry": 0.4, "isotope": "17O", "quadrupole_coupling_size_MHz": 0.762, "highest_NQR_line_MHz": 0.222}, "O4": {"Vzz_1e21_V_per_m2": 10.0, "asymmetry": 0.29, "isotope": "17O", "quadrupole_coupling_size_MHz": 6.22, "highest_NQR_line_MHz": 1.83}}}, "ground_state": {"method": "r²SCAN", "program": "dft", "energy_above_hull_meV_per_atom": 0, "magnetic_order": "none"}, "notes_on_the_results": {"notes": ["By Löwdin's projections, V's d orbitals hold 3.15 electrons, and dxy + dx²−y² − (dxz + dyz)/2 − dz² is −0.10, with z along the axis of Vzz. These counts move charge from anions to cations, so they compare only between sites with like neighbours, and to about 0.03 electron. A positive imbalance makes Vzz more positive, but uneven p orbitals, which aren't counted, often outweigh it."]}, "run_times": {"this_property": ["r²SCAN single point with electric field gradients (28 atoms, 120 k-points): 10 s on 16 vCPUs (AMD EPYC).", "r²SCAN single point (28 atoms, 120 k-points): 16 s on 16 vCPUs (AMD EPYC).", "Together these used 6.9 vCPU-minutes."]}}